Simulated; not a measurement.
{"formula": "Na3LiSe2", "space_group": "P-4m2", "property": "electric field gradients and quadrupole couplings", "method": {"name": "r²SCAN", "program": "dft", "known_error": "In our tests on 74 crystals, 83 quadrupole couplings of various elements lay typically 10% from the measured ones, and within 25% four times in five, though small ones can be far off."}, "notes": ["The gradients are for atoms at rest. Vzz is the tensor's principal value of largest size. A coupling is the size of eQVzz/h, for the isotope's tabulated quadrupole moment Q (Stone, IAEA, INDC(NDS)-0833, 2021). A site's number counts its element's sites in the structure's order.", "The remaining notes are on the crystal's structure and ground state.", "The gap in r²SCAN is typically 20 to 30% too narrow, by our tests."], "caution": "Some of these results are doubtful; see the notes after them.", "structure": {"cell": {"a": 4.68, "c": 6.62}, "sites": [["Na", "1a", 0, 0, 0], ["Na", "1b", 0.5, 0.5, 0], ["Na", "1c", 0.5, 0.5, 0.5], ["Li", "1d", 0, 0, 0.5], ["Se", "2g", 0, 0.5, 0.2626]], "relaxed_in": "r²SCAN", "starting_structure": "a calculated one from the Open Quantum Materials Database"}, "values": {"sites": {"Na1": {"Vzz_1e21_V_per_m2": -0.199, "asymmetry": 0.0, "Vzz_axis": "along c", "isotope": "23Na", "quadrupole_coupling_size_MHz": 0.5, "highest_NQR_line_MHz": 0.25}, "Na2": {"Vzz_1e21_V_per_m2": -0.155, "asymmetry": 0.0, "Vzz_axis": "along c", "isotope": "23Na", "quadrupole_coupling_size_MHz": 0.389, "highest_NQR_line_MHz": 0.195}, "Na3": {"Vzz_1e21_V_per_m2": 0.21, "asymmetry": 0.0, "Vzz_axis": "along c", "isotope": "23Na", "quadrupole_coupling_size_MHz": 0.522, "highest_NQR_line_MHz": 0.261}, "Li": {"Vzz_1e21_V_per_m2": 0.02, "asymmetry": 0.0, "isotope": "7Li", "quadrupole_coupling_size_MHz": 0.019, "highest_NQR_line_MHz": 0.01}, "Se": {"Vzz_1e21_V_per_m2": -3.34, "asymmetry": 0.99}}}, "ground_state": {"method": "r²SCAN", "program": "dft", "energy_above_hull_meV_per_atom": 41, "magnetic_order": "none"}, "notes_on_the_results": {"notes": ["Where the asymmetry is near 1, Vzz's sign and axis say little."]}, "run_times": {"this_property": ["r²SCAN single point with electric field gradients (6 atoms, 256 k-points): 10 s on 4 vCPUs (Intel Xeon)."]}}